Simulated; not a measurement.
{"material": "amorphous Ge₄₇Te₅₃", "nominal_atomic_percent": {"Ge": 47.0, "Te": 53.0}, "how_its_cells_were_made": "A learned potential (a NEP) cooled 6 melts of about 100 atoms (starting temperature 1200 K) at 0.7 to 2.1 K/ps, under 0.3 GPa, and another, PET-MAD, annealed them. VASP, in r²SCAN+rVV10 without spin, then relaxed each glass's atoms and volume at 0 K. The melts were cooled under a load, which was chosen to bring six trial glasses near their measured densities. So fast a quench leaves more disorder than a real glass has, and the composition may really crystallise or unmix.", "cell": "Number 1 of 6. One cell's values scatter about the glass's.", "atoms_in_the_cell": {"Ge": 47, "Te": 53}, "structure": {"method": "A learned potential's quench, last relaxed in r²SCAN+rVV10 by our DFT code.", "cubic_cell_side_angstrom": 14.551, "positions_angstrom": {"Ge": [[8.75, 0.05, 10.4], [6.16, 7.7, 12.27], [5.01, 8.25, 7.74], [1.05, 6.33, 11.88], [4.72, 1.74, 7.72], [12.24, 12.45, 8.21], [11.84, 0.13, 4.43], [4.29, 14.19, 9.14], [14.35, 6.83, 7.83], [10.49, 13.2, 12.09], [10.66, 11.48, 1.46], [0.46, 10.57, 0.97], [4.58, 13.29, 4.3], [3.76, 6.33, 2.11], [2.56, 12.53, 12.86], [5.24, 11.14, 10.7], [4.66, 2.39, 1.63], [6.56, 13.65, 0.23], [4.45, 5.18, 9.86], [13.58, 9.47, 4.0], [10.1, 3.79, 9.99], [6.27, 9.41, 4.08], [10.04, 1.8, 0.28], [5.28, 2.27, 11.81], [6.82, 4.82, 3.33], [10.79, 3.97, 3.1], [4.07, 13.81, 14.48], [2.77, 8.26, 5.89], [1.08, 4.15, 0.33], [8.97, 12.6, 6.48], [1.51, 11.53, 8.95], [12.35, 6.7, 9.85], [0.49, 1.29, 7.05], [9.07, 5.54, 3.94], [8.29, 10.67, 2.88], [11.95, 12.38, 3.42], [9.85, 8.35, 5.91], [11.33, 4.27, 6.06], [11.67, 6.18, 13.75], [7.23, 10.06, 0.66], [8.39, 2.09, 6.25], [4.14, 8.62, 13.34], [0.2, 5.47, 4.51], [9.76, 9.61, 10.38], [13.32, 4.03, 2.78], [13.79, 11.52, 11.3], [12.63, 3.91, 13.1]], "Te": [[9.6, 7.91, 3.12], [12.62, 6.7, 5.67], [1.47, 7.64, 3.53], [4.58, 9.95, 0.93], [9.86, 6.15, 11.1], [6.2, 2.7, 4.63], [9.78, 4.59, 0.68], [0.63, 9.4, 7.01], [12.74, 13.93, 10.58], [7.33, 1.54, 14.38], [2.32, 6.92, 14.14], [6.63, 8.89, 9.98], [13.58, 7.92, 12.01], [2.09, 14.05, 10.72], [9.01, 5.55, 6.57], [11.6, 8.98, 8.57], [5.94, 4.8, 0.91], [2.74, 10.11, 11.66], [7.28, 9.49, 6.54], [2.51, 3.92, 2.7], [6.98, 13.17, 2.79], [4.27, 11.7, 8.18], [12.23, 3.63, 8.5], [5.45, 5.61, 7.54], [6.88, 14.37, 6.56], [0.06, 11.98, 3.28], [1.38, 4.91, 6.77], [8.81, 12.1, 9.16], [13.47, 2.29, 0.57], [11.38, 13.67, 0.07], [0.3, 3.83, 11.65], [13.72, 6.13, 1.14], [0.04, 12.68, 13.74], [14.1, 1.42, 4.4], [11.54, 10.77, 5.44], [0.19, 13.03, 7.09], [9.86, 1.47, 3.22], [5.39, 6.82, 4.36], [7.67, 11.8, 13.31], [8.08, 7.9, 14.01], [11.38, 10.66, 12.33], [3.38, 1.74, 13.72], [6.05, 14.27, 11.17], [7.89, 2.66, 9.05], [12.53, 9.52, 1.26], [2.62, 7.04, 9.9], [3.84, 10.49, 4.52], [10.88, 2.21, 11.99], [6.09, 5.12, 11.93], [10.94, 0.03, 6.92], [3.27, 2.85, 9.93], [2.89, 1.11, 5.87], [2.95, 14.09, 2.25]]}}, "density": {"method": "The volume that VASP's r²SCAN+rVV10 gave after the learned potential's quench.", "known_error": "It was about 4% under the measured density in 32 chalcogenide glasses and films.", "g_per_cm3": 5.48}, "thermal_conductivity": {"method": "Calculated by the harmonic theory of Allen and Feldman, in r²SCAN+rVV10 without spin, by our plane-wave PAW DFT code. That relaxed the cell's atoms again at its volume, to 0.003 eV/Å, and found its force constants by perturbation theory, at 300 eV and Γ. They were interpolated to 4×4×4 wavevectors. The long-ranged forces of the Born charges are left out in this cell, where the filled and empty levels at that k-point, which may be a defect's, lie within 0.5 eV, and the levels there are smeared by 0.05 eV. A mode's diffusivity sums its couplings to the others by the heat flux, and we gave that sum's delta function a Gaussian's standard deviation of 0.32 meV, which is four spacings of the lower half of the modes. The modes have Bose–Einstein statistics, and the structure is frozen at every temperature. Anharmonicity, the long free paths of sound waves, any electrons' heat and a film's interfaces are left out.", "known_error": "It usually reads low, and it failed its check on changes. For about 35 chalcogenide glasses and films at room temperature, it gave a median of about 0.75 of the measured value, and 0.6 to 1.15 for eight in ten. Most bulk selenides read about 0.7, as did Ge₂Sb₂Te₅, the best-measured film, while one laboratory's films and two Te-rich glasses mostly read high. It followed the changes among bulk Ge–Ga–Se glasses, but among like tellurides it did worse than assuming none. Other temperatures are unchecked, and many such glasses soften or crystallise below 600 K.", "at_300_k_w_per_m_k": 0.178, "along_x_y_and_z_at_300_k_w_per_m_k": [0.175, 0.172, 0.185], "by_temperature_w_per_m_k": {"100 K": 0.165, "150 K": 0.172, "200 K": 0.175, "250 K": 0.177, "300 K": 0.178, "400 K": 0.178, "500 K": 0.179, "600 K": 0.179}}, "notes_on_the_results": {"remarks": ["3 of the 6 melts showed Bragg peaks at first, and ended amorphous only when cooled again, faster."]}, "run_times": ["r²SCAN+rVV10 relaxation, perturbation theory and Allen–Feldman sums in our DFT code (100 atoms): 934 s on 16 vCPUs (AMD EPYC)."]}